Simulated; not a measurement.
{"formula": "C12H22N4", "space_group": "P-1", "property": "refractive index and optical absorption", "method": {"name": "r²SCAN+rVV10 by independent particles, moved to HSE06's gap, without excitons, local fields, phonons or spin–orbit coupling", "program": "dft", "known_error": "In our tests on three crystals of molecules or rare-gas atoms the refractive index was 6 to 9% too high, partly because their relaxed cells are denser than the measured ones."}, "notes": ["Local fields, which are strong in a molecule or a molecular ion, would lower the index most along its bonds, and can halve the birefringence.", "The onsets rest on HSE06's gap, which is too narrow in such crystals, and leave out excitons, which lower a real edge and so take back much of that error, or reverse it. In our two tests, that gap lay 0.3 and 0.4 eV above the measured edge of absorption.", "Coordinates of k are in the reciprocal axes of the conventional cell.", "The remaining notes are on the crystal's structure and ground state.", "In a crystal of molecules, the gap in r²SCAN+rVV10 was typically 35 to 45% narrower than by G₀W₀ in our tests."], "structure": {"cell": {"a": 5.226, "b": 5.84, "c": 10.442, "alpha": 88.94, "beta": 79.4, "gamma": 66.47}, "sites": [["C", "2i", 0.0795, 0.2508, 0.3014], ["C", "2i", 0.1324, 0.2646, 0.1525], ["C", "2i", 0.2089, 0.5584, 0.6291], ["C", "2i", 0.2214, 0.2009, 0.7769], ["C", "2i", 0.2477, 0.2858, 0.6379], ["C", "2i", 0.2289, 0.4648, 0.1044], ["H", "2i", 0.0647, 0.7065, 0.8815], ["H", "2i", 0.0936, 0.2528, 0.5907], ["H", "2i", 0.0933, 0.0625, 0.3234], ["H", "2i", 0.1409, 0.8273, 0.1034], ["H", "2i", 0.2442, 0.5993, 0.5263], ["H", "2i", 0.2497, 0.2732, 0.3405], ["H", "2i", 0.2992, -0.0028, 0.7748], ["H", "2i", 0.2976, 0.09, 0.1046], ["H", "2i", 0.3561, 0.2525, 0.8294], ["H", "2i", 0.3758, 0.5822, 0.6708], ["H", "2i", 0.4596, 0.1666, 0.5835], ["N", "2i", 0.0692, 0.7047, 0.1499], ["N", "2i", 0.4689, 0.3976, 0.0206]], "relaxed_in": "r²SCAN+rVV10", "starting_structure": "a measured one from the Crystallography Open Database"}, "values": {"refractive_index_at_long_wavelengths": 1.7, "electronic_permittivity": 2.9, "refractive_index_at_589_nm": 1.74, "refractive_index_at_589_nm_by_polarisation": {"at 30° from c": 1.61, "at 6° from b": 1.68, "at 44° from a": 1.91}, "birefringence_at_long_wavelengths": 0.251, "birefringence_at_589_nm": 0.302, "abbe_number": 26, "onset_of_direct_absorption_at_1_per_μm_eV": 4.15, "onset_above_band_gap_eV": 0.0, "onset_of_direct_absorption_at_10_per_μm_eV": 4.17, "direct_absorption_at_589_nm_per_μm": 0, "efficiency_of_an_ideal_solar_cell_0.5_μm_thick_by_direct_absorption_percent": 0.0}, "ground_state": {"method": "r²SCAN+rVV10", "program": "dft", "energy_above_hull_meV_per_atom": 122, "magnetic_order": "none"}, "notes_on_the_results": {"notes": ["Every transition is moved up by 0.86 eV, which makes the least direct gap 4.15 eV, as in HSE06. That is also its band gap.", "The transition across r²SCAN+rVV10's least direct gap, at the zone-boundary point k = (0.5, 0, 0.5), is allowed: its Kane energy 2|p|²/m is 1.83 eV, as a mean over polarisations.", "Some polarisation reaches 1 per μm at 4.15 eV, and at 5.20 eV all of them do, a spread of 1.05 eV. The first polarisation lies at 37° from a and the last at 38° from c, 74° apart.", "Up to 11 eV, the mean ε₂, smoothed by 0.1 eV, has peaks of 2.3 at 4.4 eV, 0.32 at 6.4 eV and 1.3 at 7.5 eV.", "The remaining notes are on the crystal's structure and ground state.", "Its volume ends 9% smaller than in the measured structure from which it began. The calculation leaves out thermal and zero-point expansion."]}, "run_times": {"this_property": ["HSE06 single point with band energies (38 atoms, 24 k-points, bands at 3 k-points): 13 s on 16 vCPUs (AMD EPYC).", "r²SCAN+rVV10 single point with independent-particle optics (38 atoms, 60 k-points, 30-point k-mesh for the optics, 125 bands, k·p interpolation between the k-points): 19 s on 16 vCPUs (AMD EPYC).", "r²SCAN+rVV10 single point with independent-particle optics (38 atoms, 60 k-points, 1 k-point for the optics, 50 empty bands): 13 s on 16 vCPUs (AMD EPYC).", "Together these used 12 vCPU-minutes."]}}